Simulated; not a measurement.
{"formula": "NiRh3Ge4", "space_group": "Pm", "property": "electric field gradients and quadrupole couplings", "method": {"name": "r²SCAN", "program": "our DFT code", "known_error": "In our tests on 74 crystals, 83 quadrupole couplings of various elements lay typically 10% from the measured ones, and within 25% four times in five, though small ones can be far off."}, "notes": ["The gradients are for atoms at rest. Vzz is the tensor's principal value of largest size. A coupling is the size of eQVzz/h, for the isotope's tabulated quadrupole moment Q (Stone, IAEA, INDC(NDS)-0833, 2021). A site's number counts its element's sites in the structure's order.", "The gradient at Ni is less sure than the known error says. In our repeats of gradients over 0.3 × 10²¹ V/m² that passed our other checks, our DFT code's and VASP's sizes differed by over a quarter at 17 of 48 sites of Ni and 12 of 44 of Ir, against 4% of all others."], "caution": "Some of these results are doubtful; see the notes after them.", "structure": {"cell": {"a": 5.529, "b": 3.396, "c": 6.284, "beta": 90.03}, "sites": [["Ni", "1a", 0, 0, 0], ["Rh", "1a", 0.4996, 0, 0.9048], ["Rh", "1b", 0.4952, 0.5, 0.5032], ["Rh", "1b", 0.9928, 0.5, 0.402], ["Ge", "1a", 0.1883, 0, 0.6317], ["Ge", "1a", 0.6882, 0, 0.2702], ["Ge", "1b", 0.3039, 0.5, 0.1299], ["Ge", "1b", 0.8104, 0.5, 0.7798]], "relaxed_in": "r²SCAN", "starting_structure": "a calculated one from the Open Quantum Materials Database"}, "values": {"sites": {"Ni": {"Vzz_1e21_V_per_m2": 1.66, "asymmetry": 0.71, "isotope": "61Ni", "quadrupole_coupling_size_MHz": 6.5, "highest_NQR_line_MHz": 3.51}, "Rh1": {"Vzz_1e21_V_per_m2": -6.19, "asymmetry": 0.53}, "Rh2": {"Vzz_1e21_V_per_m2": 6.09, "asymmetry": 0.45}, "Rh3": {"Vzz_1e21_V_per_m2": 5.99, "asymmetry": 0.5}, "Ge1": {"Vzz_1e21_V_per_m2": -8.63, "asymmetry": 0.34, "Vzz_axis": "towards a neighbouring Rh", "isotope": "73Ge", "quadrupole_coupling_size_MHz": 40.9, "highest_NQR_line_MHz": 6.75}, "Ge2": {"Vzz_1e21_V_per_m2": -5.98, "asymmetry": 0.11, "Vzz_axis": "at 23° to its shortest bond (to Ni)", "isotope": "73Ge", "quadrupole_coupling_size_MHz": 28.4, "highest_NQR_line_MHz": 4.72}, "Ge3": {"Vzz_1e21_V_per_m2": -9.93, "asymmetry": 0.16, "Vzz_axis": "at 14° to its shortest bond (to Rh)", "isotope": "73Ge", "quadrupole_coupling_size_MHz": 47.0, "highest_NQR_line_MHz": 7.83}, "Ge4": {"Vzz_1e21_V_per_m2": -6.66, "asymmetry": 0.28, "Vzz_axis": "towards a neighbouring Rh", "isotope": "73Ge", "quadrupole_coupling_size_MHz": 31.5, "highest_NQR_line_MHz": 5.22}}}, "ground_state": {"method": "r²SCAN", "program": "our DFT code", "energy_above_hull_meV_per_atom": 0, "magnetic_order": "none"}, "notes_on_the_results": {"notes": ["By Löwdin's projections, Ge1's p orbital along the axis of Vzz holds 0.98 electrons, and the two across it 0.86 each on average; Ge3's p orbital along the axis of Vzz holds 1.00 electrons, and the two across it 0.88 each on average; Ge4's p orbital along the axis of Vzz holds 0.99 electrons, and the two across it 0.88 each on average. These counts move charge from anions to cations, so they compare only between sites with like neighbours, and to about 0.03 electron. In our tests an imbalance of under 0.2 electron followed the gradient poorly.", "At Ni, Rh1, Rh2 and Rh3, a coarser mesh of k-points may change the gradient by up to a quarter, or by 0.04 × 10²¹ V/m² where it is small."]}, "run_times": {"this_property": ["Our DFT code, r²SCAN single point with electric field gradients, 2 runs (8 atoms): 35 s (1,456 k-points) and 89 s (3,366 k-points) on 16 vCPUs (AMD EPYC).", "Our DFT code, r²SCAN single point (8 atoms, 720 k-points): 30 s on 16 vCPUs (AMD EPYC).", "Together these used 41 vCPU-minutes."]}}